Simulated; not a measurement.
{"property": "adsorption energy", "adsorbate": "TaCl5", "adsorbate_name": "tantalum pentachloride", "adsorbate_formula": "Cl5Ta", "surface": "bare C54-TiSi₂(001)", "series": ["Adsorption of compounds of Ta on bare C54-TiSi₂(001), changing the ligands", "Adsorption of the compounds MCl5 on bare C54-TiSi₂(001), changing the central atom M", "Adsorption of TaCl5 on bare silicides and aluminides, changing the compound"], "definition": "The energy of the slab with one adsorbate, less those of the relaxed clean slab and the free adsorbate, so that a negative one means binding. It has no zero-point, thermal or spin–orbit term.", "method": "Plane-wave PAW DFT, with a dipole correction and Gaussian smearing of 0.2 eV, extrapolated to none. r²SCAN+rVV10 relaxed the slabs at a cutoff of 570 eV with a shifted 2×2 mesh, and their energies are single points with a Γ-centred 3×3 mesh. rev-vdW-DF2, vdW-DF2 and optB88-vdW each relaxed the lowest structure and its references again, with no search of its own (so a looser form may be lower in it) and with the slab scaled to its own lattice, at 510 eV (570 for vdW-DF2 and optB88-vdW). The free adsorbate is in a box, at Γ with 0.01 eV of smearing. The DFT code's cutoffs are the middle of a smooth edge, and its single points have its search for lower electronic states. The slab's runs have no spin.", "slab": "The slab was cut from the bulk crystal, with 4 atomic layers. The lowest 2 are held at the bulk's places. Its cell has 32 Ti and 64 Si, and one adsorbate on one side, which is 0.64 per nm².", "search": "The learned potential PET-MAD with D3 and another learned potential proposed poses from 208 starts and 48 further moves. DFT took a few steps in 12 trials, and went on to relax 4. The search was for the whole molecule, and didn't look for its reactions, whose products may lie much lower. Starts were put in contact, so a barrier may lie between the gas and a structure here.", "known_errors": "This sort of face wasn't checked against measurements. On others r²SCAN+rVV10 mostly bound small adsorbates too strongly, with mean errors of 23% for atoms, radicals and CO on bare metals, 31% for other molecules there and 41% on bare conducting compounds. Against the RPA on its own structures, on Cu, Ru, Mo and TiN, r²SCAN+rVV10 bound molecules more strongly by 0.42 eV on average (44%, in 38 cases), and atoms and radicals by 0.45 eV (12%, in 17). rev-vdW-DF2 did so by 21% and 13%. In 70 random cases, two searches that were at least as thorough as this one differed by over 0.05 eV in five (by up to 1.2 eV, or about 50%), and in a sixth only one of them found a minimum with the molecule whole. So a lower structure is missed in a few per cent or more. In 25 cases, 1.3 to 2 times the area moved the energy by 0.02 eV on average (1%), and 0.19 at most. On ten metallic faces two more held layers moved CO's and O's energies by 0.06 eV on average (2%), and by 0.13 at most.", "notes": ["This four-layer slab takes a slight (2×1) distortion, which is calculated and not a measured one.", "The energies here count from a higher, metastable form."], "adsorption_energy_eV": {"r²SCAN+rVV10": -5.1, "rev-vdW-DF2": -4.85, "vdW-DF2": null, "optB88-vdW": -4.85}, "why_null": {"vdW-DF2": "The slab doesn't keep its form in that functional, where atoms of the clean one moved by up to 1.0 Å."}, "agreement": "The 3 functionals agree on the sign. They span 0.25 eV, or 5% of r²SCAN+rVV10's value.", "lower_product_from_another_start": {"about": "So in r²SCAN+rVV10 the whole adsorbate is at best metastable. The barrier to this wasn't calculated and may be high, and other products may lie lower.", "binding": "It is split into Cl4Ta (bonded to the surface's Si and Ti) and Cl (bonded to the surface's Ti). Within the adsorbate 1 Ta–Cl bond opened.", "energy_from_the_same_zero_eV": {"r²SCAN+rVV10": -5.79, "rev-vdW-DF2": -5.53, "vdW-DF2": null, "optB88-vdW": -5.55}, "why_null": {"vdW-DF2": "The slab doesn't keep its form in that functional, where atoms of the clean one moved by up to 1.0 Å."}}, "log10_of_the_desorption_rate_per_s": {"about": "Only an estimate, which takes the binding energy for the barrier. Its prefactor of 1e16 per second is assumed, and could be off by two or three powers of ten. Each 0.1 eV of error in the energy is about another, and r²SCAN+rVV10 mostly binds too strongly, so the true rate is probably higher, and may lie outside the range. A reaction may come first.", "150 °C": {"r²SCAN+rVV10": -45, "range_over_the_functionals": [-45, -42]}, "300 °C": {"r²SCAN+rVV10": -29, "range_over_the_functionals": [-29, -27]}}, "in_r²SCAN+rVV10": {"geometry": {"about": "A bond here is a distance within 0.4 Å of the sum of two covalent radii, or 0.3 Å with H.", "binding": "Its Ta is bonded to 2 Si and 2 Ti of the surface; 4 of its Cl are each bonded to 1 Ti of the surface.", "bonds_to_the_surface": {"adsorbate Ta (which had bonds to 5 Cl) to surface Si": {"ang": [2.55, 2.55], "bond_index_ICOBI": [0.62, 0.62]}, "adsorbate Cl (which had bonds to 1 Ta) to surface Ti": {"ang": [2.38, 2.38, 2.65, 2.65], "bond_index_ICOBI": [0.49, 0.49, 0.34, 0.33]}, "adsorbate Ta (which had bonds to 5 Cl) to surface Ti": {"ang": [3.13, 3.13], "bond_index_ICOBI": [0.31, 0.31]}}, "height_of_its_lowest_Ta_over_the_outermost_Si_and_Ti_ang": 2.15, "its_most_changed_bonds_free_and_adsorbed_ang": {"Ta–Cl": [[2.319, 2.659], [2.319, 2.656], [2.267, 2.443], [2.267, 2.443]]}, "largest_move_in_the_slab_but_for_H_ang": {"Si": 0.35}, "shortest_distance_to_its_periodic_images_ang": 7.55}, "parts_of_the_energy_eV": {"straining_the_slab": 0.52, "straining_the_adsorbate": 3.66, "joining_the_two_in_those_shapes": -9.28}, "rVV10's_term_within_the_whole_eV": -0.7, "bader_charges_e": {"net_on_the_adsorbate's_atoms": -1.44, "at_its_closest_bonds_before_and_after": {"surface Si": [-0.58, -0.54], "adsorbate Ta (which had bonds to 5 Cl)": [2.56, 1.77], "adsorbate Cl (which had bonds to 1 Ta)": [-0.5, -0.64], "surface Ti": [1.23, 1.36]}}, "dipole_of_the_free_adsorbate_debye": 0.01, "work_function_clean_and_covered_eV": [3.84, 5.08], "d_band_centre_of_the_clean_site_from_the_fermi_level_eV": {"Ti": 0.96}, "vibrations": {"about": "Harmonic and unscaled. The slab is fixed but for atoms bonded to the adsorbate (unless 6.5 or more times as heavy as their partner), so some modes are partly the slab's. The zero-point change is with all of it fixed. The adsorbed list has only modes with over 12% of their kinetic energy on the adsorbate, so it may lack the Si–Ta and Ta–Ti stretching against the surface, in which mostly the slab's lighter atom moves. Modes against the surface are rough, and those under 100 cm⁻¹ aren't listed.", "free_per_cm": [406, 405, 405, 365, 332, 188, 187, 167, 141, 141], "adsorbed_per_cm": [350, 349, 324, 321, 266, 264, 262, 239, 229, 225, 218, 207, 201, 183, 173, 167, 161, 151, 134, 127, 126, 113, 109], "change_of_zero_point_energy_on_adsorption_eV": 0.01}, "structure": {"about": "In Å, from the slab's nearest atom, with z along the outward normal.", "cell_ang": [[12.547, 0.0, 0.0], [-1.763, 12.492, 0.0], [0.0, 0.0, 27.0]], "adsorbate": ["Ta 0.44 2.30 2.08", "Cl 0.96 4.67 2.38", "Cl -0.07 -0.07 2.38", "Cl 0.44 2.30 4.48", "Cl -2.12 2.97 2.31", "Cl 3.00 1.63 2.32"], "nearest_atoms_of_the_slab": ["Ti 0.00 0.00 0.00", "Ti 0.89 4.61 0.00", "Si -0.86 2.45 -0.10", "Si 1.75 2.15 -0.10", "Ti -3.52 3.06 0.07", "Ti 4.41 1.54 0.07", "Si -1.84 5.36 -0.16", "Si 2.73 -0.75 -0.16", "Si -2.78 0.59 -0.16", "Si 3.67 4.02 -0.16", "Si -1.69 -2.25 -0.12", "Si 2.58 6.85 -0.12", "Si 0.01 7.30 -0.05", "Si 0.88 -2.70 -0.05"]}}, "as_the_other_functionals_relaxed_it": {"rev-vdW-DF2": {"lattice_longer_by_percent": 0.6, "bond_from_its_Ta_to_Si_ang": 2.56}, "optB88-vdW": {"lattice_longer_by_percent": 1.0, "binding": "Its Ta is bonded to 2 Si and 2 Ti of the surface; 4 of its Cl are each bonded to 1 Ti of the surface. Within the slab 1 Si–Si bond formed.", "bond_from_its_Ta_to_Si_ang": 2.56}}, "orbital_levels_from_the_vacuum_eV": {"about": "An empty level within 1.2 eV of the vacuum is left out.", "r²SCAN+rVV10": {"free_adsorbate": {"highest_filled": -8.12, "lowest_empty": -4.33}}}, "runs_below": "They are those on the slab with its adsorbate, and any that ran out of memory. The references' had like inputs, and are left out with their warnings. The first steps were stopped after six on purpose, which the DFT code can call a failure.", "run_times": ["relaxations with a learned potential, and not DFT (102 atoms): 19 s on one shared H100.", "search for poses with the learned potential PET-MAD-S 1.6.0 and D3 (102 atoms): 837 s on 16 vCPUs (Intel Xeon).", "r²SCAN+rVV10 first steps from several poses in the DFT code, 4 runs (102 atoms): 313 to 676 s each on 8 vCPUs (AMD EPYC).", "r²SCAN+rVV10 relaxation, 4 runs (102 atoms): 171 to 356 s each on 8 vCPUs (AMD EPYC, Intel Xeon).", "r²SCAN+rVV10 forces at displaced structures, for vibrations, in the DFT code (102 atoms): 5,642 s on 8 vCPUs (AMD EPYC).", "r²SCAN+rVV10 single point, 2 runs (102 atoms): 218 to 1,472 s each on 16 vCPUs (AMD EPYC, Intel Xeon).", "rev-vdW-DF2 relaxation, 2 runs (102 atoms): 144 to 189 s each on 8 vCPUs (AMD EPYC).", "rev-vdW-DF2 single point, 2 runs (102 atoms): 85 to 91 s each on 16 vCPUs (Intel Xeon).", "vdW-DF2 relaxation, 2 runs (102 atoms): 343 to 813 s each on 8 vCPUs (AMD EPYC, Intel Xeon).", "vdW-DF2 single point, 2 runs (102 atoms): 225 to 262 s each on 16 vCPUs (Intel Xeon).", "optB88-vdW relaxation, 2 runs (102 atoms): 374 to 920 s each on 8 vCPUs (AMD EPYC, Intel Xeon).", "optB88-vdW single point, 2 runs (102 atoms): 66 to 78 s each on 16 vCPUs (AMD EPYC)."]}